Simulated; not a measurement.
{"formula": "TiRh4Zn2Sn", "space_group": "P4/mmm", "property": "band gap", "method": {"name": "HSE06, without phonons or spin–orbit coupling", "program": "dft", "known_error": "In our tests HSE06 closed several narrow gaps, of up to 0.3 eV, and an optical one of 0.75 eV. A zero can also be false where the real crystal has a lower symmetry."}, "structure": {"cell": {"a": 4.294, "c": 6.235}, "sites": [["Ti", "1a", 0, 0, 0], ["Rh", "4i", 0, 0.5, 0.2451], ["Zn", "1b", 0, 0, 0.5], ["Zn", "1c", 0.5, 0.5, 0], ["Sn", "1d", 0.5, 0.5, 0.5]], "relaxed_in": "r²SCAN", "starting_structure": "a calculated one from the Open Quantum Materials Database"}, "values": {"band_gap_eV": 0.0, "band_gap_with_spin_orbit_eV": null}, "ground_state": {"method": "r²SCAN", "program": "dft", "energy_above_hull_meV_per_atom": 3, "band_gap_eV": 0.0, "band_gap_with_spin_orbit_eV": 0.0, "magnetic_order": "none"}, "notes_on_the_results": {"notes": ["HSE06 with spin–orbit coupling wasn't run, since so plain a metal would have no gap with it either."]}, "run_times": {"this_property": ["HSE06 single point with band energies (8 atoms, 245 k-points, bands at 8 k-points): 2.9 min on 16 vCPUs (AMD EPYC)."]}}